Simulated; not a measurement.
{"formula": "Pt2AuAl", "space_group": "P4/mmm", "property": "Mössbauer parameters", "of": {"nucleus": "197Au"}, "method": {"name": "r²SCAN", "program": "dft", "known_error": "Those of linear gold(I) were 11 to 38% too small, and those of square-planar gold(III) up to 1.9 mm/s off, most of all where the measured one is near zero."}, "notes": ["Spin–orbit coupling is left out, which can move the gradients at and beside Pt and Au. In our tests it moved some heavy elements' by next to nothing, and Bi's in Bi₂Se₃ by over half."], "values": {"sites": {"Au": {"isomer_shift_mm_per_s": null, "quadrupole_splitting_mm_per_s": -1.61, "Vzz_1e21_V_per_m2": -15.2, "asymmetry": 0, "Vzz_axis": "along c"}}}, "structure": {"cell": {"a": 3.997, "c": 3.825}, "sites": [["Pt", "2e", 0, 0.5, 0.5], ["Au", "1a", 0, 0, 0], ["Al", "1c", 0.5, 0.5, 0]], "relaxed_in": "r²SCAN", "starting_structure": "a calculated one from the Alexandria database"}, "ground_state": {"method": "r²SCAN", "program": "dft", "energy_above_hull_meV_per_atom": 101, "magnetic_order": "none"}, "notes_on_the_results": {"notes": ["The parameters are for atoms at rest. Velocities are for the γ ray of 77.3 keV. The splitting has the sign of eQVzz, for the ground level's tabulated quadrupole moment Q of +547 mb (Stone, IAEA, INDC(NDS)-0833, 2021).", "At Au the isomer shift comes out as +0.77 mm/s.", "By Löwdin's projections in the DFT code, Au's d orbitals hold 9.59 electrons, and dxy + dx²−y² − (dxz + dyz)/2 − dz² is −0.01, with z along the axis of Vzz. These counts move charge from anions to cations, so they compare only between sites with like neighbours, and to about 0.03 electron. A positive imbalance makes Vzz more positive, but uneven p orbitals, which aren't counted, often outweigh it.", "The isomer shift is against a source in Pt, from the density at the nucleus by a straight line that is fitted to the measured shifts of 12 sites. It misses those by nearly a fifth of their range, so the shift isn't given as a value.", "The remaining notes are on the crystal's structure and ground state.", "Spin–orbit coupling takes the ground state's density of states at the Fermi level from 0.13 to 0.16 per eV per atom."]}, "run_times": {"this_property": ["r²SCAN single point with electric field gradients (4 atoms, 15,680 k-points): 72 s on 4 vCPUs (Intel Xeon).", "r²SCAN single point with electric field gradients on a coarser k-mesh as a check (4 atoms, 6,300 k-points): 45 s on 4 vCPUs (Intel Xeon).", "r²SCAN single point (4 atoms, 3,528 k-points): 31 s on 4 vCPUs (Intel Xeon).", "Together these used 9.9 vCPU-minutes."]}}